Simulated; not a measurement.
{"formula": "C19H15N3O3", "space_group": "P-1", "property": "effective masses", "method": {"name": "r²SCAN+rVV10 without spin–orbit coupling or phonons, as the bare bands' conductivity masses, averaged over each edge's carriers at 300 K", "program": "The DFT code and BoltzTraP2 26.3.1"}, "notes": ["A carrier's mass is the harmonic mean over directions.", "The distance to the next band is the least at one k-point, among the states within 0.1 eV of the edge.", "A density-of-states mass gives the effective density of states at 300 K, and can lie under the conductivity mass where a band isn't parabolic.", "Values are capped at 50 mₑ. A heavier mass is only rough, and the interpolation's noise can make it far too light.", "Coordinates of k are in the reciprocal axes of the conventional cell.", "The remaining notes are on the crystal's structure and ground state.", "In a crystal of molecules, the gap in r²SCAN+rVV10 was typically 35 to 45% narrower than by G₀W₀ in our tests."], "values": {"electron_mass_mₑ": 7.3, "electron_masses_by_direction_mₑ": {"at 16° from [1−10]": 4.0, "at 13° from [110]": 6.3, "normal to the ab plane": "over 50"}, "electron_density_of_states_mass_mₑ": 5.7, "effective_density_of_conduction_states_at_300_K_per_cm3": 3.4e+20, "conduction_bottom_at": "zone-boundary point k = (0, 0, 0.5)", "distance_to_the_next_conduction_band_eV": 0.03, "hole_mass_mₑ": 17, "hole_masses_by_direction_mₑ": {"at 16° from [110]": 9.4, "at 9° from [1−10]": 23, "at 18° from the normal to the ab plane": 37}, "hole_density_of_states_mass_mₑ": 10, "effective_density_of_valence_states_at_300_K_per_cm3": 7.9e+20, "valence_top_at": "zone-boundary point k = (0.5, −0.5, 0.5)", "distance_to_the_next_valence_band_eV": 0.0}, "structure": {"cell": {"a": 7.016, "b": 7.405, "c": 15.069, "alpha": 102.03, "beta": 95.19, "gamma": 100.51}, "sites": [["C", "2i", -0.013, 0.111, 0.2202], ["C", "2i", 0.0198, 0.1139, 0.1308], ["C", "2i", 0.0888, 0.6623, 0.1154], ["C", "2i", 0.0977, 0.2495, 0.2924], ["C", "2i", 0.1604, 0.2561, 0.1137], ["C", "2i", 0.1872, 0.7377, 0.4811], ["C", "2i", 0.2016, 0.9269, 0.4791], ["C", "2i", 0.2375, 0.3927, 0.2752], ["C", "2i", 0.2707, 0.6906, 0.5582], ["C", "2i", 0.2681, 0.3986, 0.1857], ["C", "2i", 0.2942, 0.068, 0.554], ["C", "2i", 0.2953, 0.7262, 0.1489], ["C", "2i", 0.3281, 0.8583, 0.2447], ["C", "2i", 0.3668, 0.8313, 0.633], ["C", "2i", 0.3763, 0.0218, 0.6323], ["C", "2i", 0.3993, 0.8346, 0.0823], ["C", "2i", 0.4037, 0.5622, 0.1635], ["C", "2i", 0.4401, 0.3277, 0.7592], ["C", "2i", 0.479, 0.1644, 0.7125], ["H", "2i", 0.0667, 0.9941, 0.9255], ["H", "2i", 0.0732, 0.2475, 0.3623], ["H", "2i", 0.1238, 0.9994, 0.767], ["H", "2i", 0.1091, 0.6291, 0.4229], ["H", "2i", 0.1363, 0.964, 0.4192], ["H", "2i", 0.1849, 0.2598, 0.044], ["H", "2i", 0.2579, 0.5436, 0.561], ["H", "2i", 0.2134, 0.8132, 0.2848], ["H", "2i", 0.2507, 0.6352, 0.9688], ["H", "2i", 0.3224, 0.5011, 0.332], ["H", "2i", 0.3041, 0.2147, 0.552], ["H", "2i", 0.3261, 1.003, 0.2412], ["H", "2i", 0.4257, 0.7938, 0.6941], ["H", "2i", 0.4054, 0.8316, 0.948], ["H", "2i", 0.4669, 0.5103, 0.1019], ["O", "2i", 0.1253, 0.3042, 0.6924], ["O", "2i", 0.2806, 0.5696, 0.7822], ["O", "2i", 0.4811, 0.0176, 0.8852], ["N", "2i", 0.0761, 0.3807, 0.9117], ["N", "2i", 0.2714, 0.4045, 0.7428], ["N", "2i", 0.3538, 0.7553, 0.9933]], "relaxed_in": "r²SCAN+rVV10", "starting_structure": "a measured one from the Crystallography Open Database"}, "ground_state": {"method": "r²SCAN+rVV10", "program": "dft", "energy_above_hull_meV_per_atom": 302, "magnetic_order": "none"}, "notes_on_the_results": {"notes": ["Electrons, whose edge lies at the zone-boundary point k = (0, 0, 0.5): 4.04 mₑ at 16° from [1−10], 6.33 at 13° from [110] and 170 normal to the ab plane, with a harmonic mean of 7.29. Their density-of-states mass, with all bands and valleys, is 5.72 mₑ. At the edge's own wavevector, the next band lies 0.05 eV higher. Among the states within 0.1 eV of the edge, that vertical distance falls to about 0.03 eV.", "The interpolation failed our checks on a uniform k-mesh of 84 points, so these masses are from one of 216, with any finer points near the band edges.", "The remaining notes are on the crystal's structure and ground state.", "Its volume ends 8% smaller than in the measured structure from which it began. The calculation leaves out thermal and zero-point expansion."], "on_the_method": {"known_error": "We have no test on crystals of molecules or on bands as narrow as its electrons' and holes', whose masses depend strongly on the functional, and whose real carriers often hop as small polarons."}}, "run_times": {"this_property": ["r²SCAN+rVV10 single point with band energies, 10 runs (80 atoms, 18 k-points): from 22 s (bands at 7 k-points) to 3.1 min (bands at 754 k-points) on 16 vCPUs (Intel Xeon), summing to 16 min.", "BoltzTraP2, band interpolation and Boltzmann transport, 2 runs (80 atoms, 10 bands): 4 s (192 irreducible k-points) and 17 s (985 irreducible k-points) on 4 vCPUs.", "Together these used 4.2 vCPU-hours."]}}